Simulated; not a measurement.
{"formula": "KTcO4", "space_group": "I4_1/a", "property": "Bader charges", "method": {"name": "r²SCAN, with Bader's analysis of the density", "program": "our DFT code", "known_error": "In our tests on over 100 crystals, our DFT code's and VASP's mean charges of an element differed by 0.01 e in the median, and by about 0.3 e at most, in perchlorates, where our DFT code's match a calculation with all the electrons."}, "notes": ["A Bader charge is not an oxidation state: in a salt it's usually smaller, and in an alloy it also counts how the atoms share the space.", "Our own script averages the atoms' charges, and gives any maximum of the density on a bond between two like atoms of a non-metal or metalloid to those atoms.", "The remaining notes are on the crystal's structure and ground state.", "The gap in r²SCAN is typically 20 to 30% too narrow, by our tests."], "caution": "The crystal's structure or ground state is in some doubt; see the notes after the results.", "structure": {"origin_choice": 2, "cell": {"a": 5.657, "c": 12.62}, "sites": [["K", "4a", 0, 0.25, 0.125], ["Tc", "4b", 0, 0.25, 0.625], ["O", "16f", 0.1198, 0.0314, 0.7024]], "relaxed_in": "r²SCAN", "starting_structure": "a calculated one from the Materials Project"}, "values": {"mean_charges_e": {"K": 0.9, "Tc": 2.62, "O": -0.88}, "mean_basin_volumes_Å3": {"K": 19.5, "Tc": 10.5, "O": 17.7}}, "ground_state": {"method": "r²SCAN", "program": "our DFT code", "energy_above_hull_meV_per_atom": 0, "magnetic_order": "none"}, "notes_on_the_results": {"notes": ["The remaining notes are on the crystal's structure and ground state.", "Learned potentials relaxed some other structures of this formula and put them higher, and DFT didn't calculate them, so one may still be lower."]}, "run_times": {"this_property": ["Our DFT code, r²SCAN single point with Bader charges (12 atoms, 200 k-points): 14 s on 4 vCPUs (AMD EPYC)."]}}